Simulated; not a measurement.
{"formula": "InGaRhS4", "space_group": "Imma", "property": "Bader charges", "method": {"name": "r²SCAN, with Bader's analysis of the density", "program": "our DFT code", "known_error": "In our tests on over 100 crystals, our DFT code's and VASP's mean charges of an element differed by 0.01 e in the median, and by about 0.3 e at most, in perchlorates, where our DFT code's match a calculation with all the electrons."}, "notes": ["Sites are numbered by element in the order of the structure's list, and are given only where an element's atoms differ by 0.05 e or more.", "A Bader charge is not an oxidation state: in a salt it's usually smaller, and in an alloy it also counts how the atoms share the space.", "Our own script averages the atoms' charges, and gives any maximum of the density on a bond between two like atoms of a non-metal or metalloid to those atoms.", "Electrons between the atoms, as in an electride, count as an atom's unless the density has a maximum there."], "structure": {"cell": {"a": 7.304, "b": 7.483, "c": 10.125}, "sites": [["In", "4a", 0, 0, 0], ["Ga", "4e", 0, 0.25, 0.6334], ["Rh", "4c", 0.25, 0.25, 0.25], ["S", "8h", 0, 0.0353, 0.2531], ["S", "8i", 0.2479, 0.25, 0.0126]], "relaxed_in": "r²SCAN", "starting_structure": "a calculated one from the Alexandria database"}, "values": {"mean_charges_e": {"In": 1.44, "Ga": 1.13, "Rh": 0.56, "S": -0.78}, "charges_of_unlike_sites_e": {"S1": -0.71, "S2": -0.86}, "mean_basin_volumes_Å3": {"In": 14.6, "Ga": 15.7, "Rh": 14.6, "S": 23.4}}, "ground_state": {"method": "r²SCAN", "program": "our DFT code", "energy_above_hull_meV_per_atom": 84, "magnetic_order": "none"}, "run_times": {"this_property": ["Our DFT code, r²SCAN single point with Bader charges (14 atoms, 7×7×7 k-mesh): 13 s on 16 vCPUs (AMD EPYC)."]}}